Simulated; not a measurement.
{"what": "Decomposition of CH3CH2CH2CH3 in the gas", "formula": "C4H10", "about": "The first step by which one uncharged molecule falls into two, in the gas, which competes with atomic layer deposition. Routes of several steps, chains of radicals, reactions between molecules and those on surfaces weren't searched, and any of them can be far faster. The molecule is a precursor, a co-reactant or a possible by-product of a cycle that deposits a conductor, and may never have been made. Formulas show which atoms are joined, and no multiple bonds.", "method": {"program": "Our DFT code, in Gaussian basis sets, with all electrons and scalar relativity (X2C), but for the values that are marked as in plane waves.", "search": "The learned potential OrbMol-v2 searched each species' shapes, conformers and spins. It also ranked the breaking of every bond outside a ring, and the usual eliminations, in which an atom or group moves through a ring of up to six to another that then leaves. It sought the saddles of up to six with low products. DFT followed the loss of each ligand from a metal, and what the potential found likeliest of the rest. Retro-ene steps, those that break two bonds of a ring, and most within one alkyl group weren't searched.", "structures": "The lowest few forms of each low spin, and the saddles, were relaxed in PBE0-D3(BJ), which also gave the harmonic vibrations. That used x2c-TZVPPall on C and H, and the energies' basis on other atoms.", "energies": "Single points on those structures, each with a search for lower electronic states, in x2c-TZVPPall (quadruple zeta from K on) with added diffuse functions, and with no counterpoise correction. Open shells are unrestricted, and so is a singlet where that lowers it. Each species has the spin that is lowest in ωB97M-V, which is the main method, and a saddle has the molecule's. ωB97M(2) is a double hybrid, which can fail badly for a partly filled d shell.", "CCSD(T)": "On restricted Hartree–Fock orbitals, in x2c-TZVPPall, plus MP2's change on going to x2c-QZVPPall with added diffuse functions. Hf to Hg instead have cc-pwCVTZ-PP and cc-pwCVQZ-PP, with core potentials. The valence is correlated, with any shells just under it. It isn't extrapolated to a complete basis.", "ωB97M-V in PySCF": "A repeat in a second code, PySCF, on the same structures, in def2-TZVPPD, which has core potentials beyond Kr and otherwise no relativity.", "plane_waves": "Four functionals that are used on metals' surfaces are shown for comparison, and enter no rate. They are PAW single points on the same structures and spins, with 10 Å or more between periodic images, and cutoffs centred on 510 or 570 eV. RPBE has no dispersion, and optB88-vdW is close kin to rev-vdW-DF2, so their agreement shows little.", "thermal_terms": "An ideal gas of rigid rotors with unscaled harmonic vibrations, in one conformer. The entropy of modes under about 100 cm⁻¹ is damped by Grimme's formula. All the methods share these terms, and the spin–orbit shift.", "charges_and_bond_orders": "Intrinsic charges come from our DFT code's own form of intrinsic atomic orbitals, and bond orders are Wiberg–Mayer indices in similar orbitals.", "rates": "A channel with a saddle has transition-state theory's rate, with no tunnelling. One without is a rough ceiling, as no path was calculated: the equilibrium constant, times the rate at which its products would rejoin at every collision of hard spheres 5 Å across. That ceiling and kT/h cap every channel. A barrier to rejoining, a change of spin or the need to line up can make the real rate lower by powers of ten. Each is then slowed to 100 Pa of N2 by Lindemann and Hinshelwood's formula, with strong collisions and harmonic states. They're forward rates alone, and an error of 10 kJ/mol changes one 8-fold at 300 °C. The shared entropies' error can be tenfold too, and isn't in the spread."}, "check_against_measurements": "On 36 measured main-group bond enthalpies (nearly all to H, halogens or alkyls, and none of them to Ga or In), ωB97M-V is off by a mean of 10 kJ/mol (3.1%), and passes the marks that were set beforehand. Against 5 measured rates of silanes' and aluminium alkyls' eliminations at high pressure, the rates were off by a mean factor of 18.1 in ωB97M-V, 19.8 in PBE0-D3(BJ) and 86.0 in r²SCAN-D4. As free-energy barriers, in ωB97M-V, 8 differences between them of over 0.2 eV (0.68 on average) were 29% off, and 100% had the right sign. So ωB97M-V missed our pass mark (tenfold, with differences under 50% off and 85% right in sign). No transition metal's rate was checked, nor the slowing at low pressure.", "searched": {"starts_of_the_molecule": 24, "channels_ranked_by_the_learned_potential": 6, "saddles_sought": 2, "saddles_that_it_found": 1}, "doubts": ["Some of these results are doubtful; see the notes after them."], "channels": [{"reaction": "CH3CH2CH2CH3 → 2 C2H5", "how": "a covalent bond breaks", "products_less_the_molecule": {"enthalpy_at_298_K_kJ_per_mol": {"ωB97M-V": 366.4, "PBE0-D3(BJ)": 353.1, "r²SCAN-D4": 326.5, "ωB97M(2)": 373.6, "CCSD(T)": 366.0, "ωB97M-V in PySCF": 366.8}, "agreement": "They agree on its sign, and span 47 kJ/mol, or 13% of ωB97M-V's.", "the_same_in_plane_waves": {"rev-vdW-DF2": 355.3, "r²SCAN+rVV10": 328.3, "optB88-vdW": 347.7, "RPBE": 317.6}, "PBE0-D3(BJ)_entropy_at_298_K_and_1_bar_J_per_mol_K": 211}, "ceiling_on_the_forward_rate_at_300_°C": {"log10_per_s_in_100_Pa_of_N2": {"ωB97M-V": -12.6, "PBE0-D3(BJ)": -11.4, "r²SCAN-D4": -9.0, "ωB97M(2)": -13.3, "CCSD(T)": -12.6}, "in_ωB97M-V": {"at_high_pressure": {"log10_per_s": -12.6, "Arrhenius_energy_kJ_per_mol": 366, "log10_of_the_prefactor_per_s": 20.7}, "log10_of_the_share_of_10_Pa_of_this_reactant_that_this_step_alone_would_split_at_equilibrium": -9.4}}}, {"reaction": "CH3CH2CH2CH3 → CH3CH2CH2 + CH3", "how": "a covalent bond breaks", "products_less_the_molecule": {"enthalpy_at_298_K_kJ_per_mol": {"ωB97M-V": 374.6, "PBE0-D3(BJ)": 364.0, "r²SCAN-D4": 336.7, "ωB97M(2)": 379.8, "CCSD(T)": 370.6, "ωB97M-V in PySCF": 375.1}, "agreement": "They agree on its sign, and span 43 kJ/mol, or 12% of ωB97M-V's.", "the_same_in_plane_waves": {"rev-vdW-DF2": 366.7, "r²SCAN+rVV10": 338.3, "optB88-vdW": 358.3, "RPBE": 333.0}, "PBE0-D3(BJ)_entropy_at_298_K_and_1_bar_J_per_mol_K": 182}, "ceiling_on_the_forward_rate_at_300_°C": {"log10_per_s_in_100_Pa_of_N2": {"ωB97M-V": -14.5, "PBE0-D3(BJ)": -13.5, "r²SCAN-D4": -11.0, "ωB97M(2)": -15.0, "CCSD(T)": -14.1}, "in_ωB97M-V": {"at_high_pressure": {"log10_per_s": -14.5, "Arrhenius_energy_kJ_per_mol": 376, "log10_of_the_prefactor_per_s": 19.8}, "log10_of_the_share_of_10_Pa_of_this_reactant_that_this_step_alone_would_split_at_equilibrium": -10.2}}}, {"reaction": "CH3CH2CH2CH3 → CH3CHCHCH3 + H2", "how": "an elimination", "products_less_the_molecule": {"enthalpy_at_298_K_kJ_per_mol": {"ωB97M-V": 119.8, "PBE0-D3(BJ)": 129.0, "r²SCAN-D4": 118.1, "ωB97M(2)": 121.5, "CCSD(T)": 116.8, "ωB97M-V in PySCF": 120.4}, "agreement": "They agree on its sign, and span 12 kJ/mol, or 10% of ωB97M-V's.", "the_same_in_plane_waves": {"rev-vdW-DF2": 104.1, "r²SCAN+rVV10": 119.2, "optB88-vdW": 101.3, "RPBE": 95.8}, "PBE0-D3(BJ)_entropy_at_298_K_and_1_bar_J_per_mol_K": 123}, "saddle": "In 48 tries the learned potential found no saddle that joins these, which doesn't show that there is none. It has no rate."}], "these_channels_together": {"conditions": "10 Pa of the vapour in 100 Pa of N2. In ωB97M-V at 300 °C the fastest is CH3CH2CH2CH3 → 2 C2H5, which has only a ceiling. It's for single molecules, with no oligomer counted.", "fastest_of_them_at_300_°C": "the same in every method", "log10_of_the_ceiling_on_the_forward_rate_per_s": {"100 °C": {"ωB97M-V": -30.5, "PBE0-D3(BJ)": -28.6, "r²SCAN-D4": -24.9, "ωB97M(2)": -31.5, "CCSD(T)": -30.4}, "200 °C": {"ωB97M-V": -19.7, "PBE0-D3(BJ)": -18.2, "r²SCAN-D4": -15.3, "ωB97M(2)": -20.5, "CCSD(T)": -19.6}, "300 °C": {"ωB97M-V": -12.6, "PBE0-D3(BJ)": -11.4, "r²SCAN-D4": -9.0, "ωB97M(2)": -13.3, "CCSD(T)": -12.6}, "400 °C": {"ωB97M-V": -7.7, "PBE0-D3(BJ)": -6.7, "r²SCAN-D4": -4.7, "ωB97M(2)": -8.2, "CCSD(T)": -7.6}}, "spread_across_methods_in_powers_of_ten": {"100 °C": 6.6, "200 °C": 5.2, "300 °C": 4.2, "400 °C": 3.5}, "°C_at_which_the_ceiling_on_the_forward_rate_reaches_0.01_per_s": {"ωB97M-V": 575, "PBE0-D3(BJ)": 545, "r²SCAN-D4": 490, "ωB97M(2)": 590, "CCSD(T)": 575}, "°C_at_which_CH3CH2CH2CH3 → 2 C2H5_alone_would_split_1%_of_10_Pa_of_its_reactant_at_equilibrium": {"ωB97M-V": 760, "PBE0-D3(BJ)": 720, "r²SCAN-D4": 645, "ωB97M(2)": 780, "CCSD(T)": 755}}, "species": [{"species": "CH3CH2CH2CH3", "spin_in_ωB97M-V": "singlet", "in_PBE0-D3(BJ)": {"bond_lengths_Å": {"C–H": [1.09, 1.1], "C–C": [1.52]}, "dipole_moment_D": 0.0, "highest_filled_level_eV": -8.96, "orbital_gap_eV": 8.87, "zero_point_energy_kJ_per_mol": 346.6, "entropy_at_298_K_J_per_mol_K": 300, "atoms_Å": "C 0.000 0.000 0.000; H -0.063 -0.921 0.585; H -0.986 0.469 0.013; H 0.693 0.669 0.517; C 0.469 -0.283 -1.416; H -0.256 -0.929 -1.923; H 0.494 0.649 -1.991; C 1.840 -0.938 -1.469; H 2.565 -0.292 -0.962; H 1.814 -1.870 -0.895; C 2.308 -1.221 -2.885; H 1.616 -1.890 -3.402; H 3.294 -1.690 -2.898; H 2.372 -0.300 -3.470"}}, {"species": "C2H5", "spin_in_ωB97M-V": "doublet", "in_PBE0-D3(BJ)": {"bond_lengths_Å": {"C–H": [1.08, 1.09, 1.1], "C–C": [1.48]}, "atoms_Å": "C 0.000 0.000 0.000; H -0.534 0.409 0.847; H -0.582 -0.301 -0.861; C 1.445 -0.302 0.085; H 1.968 0.394 0.744; H 1.925 -0.270 -0.895; H 1.629 -1.309 0.488"}}, {"species": "CH3CH2CH2", "spin_in_ωB97M-V": "doublet", "in_PBE0-D3(BJ)": {"bond_lengths_Å": {"C–H": [1.08, 1.09, 1.1], "C–C": [1.48, 1.52]}, "atoms_Å": "C 0.000 0.000 0.000; H 0.194 -0.409 -0.983; H 0.255 1.038 0.176; C -0.728 -0.785 1.022; H -0.361 -1.819 1.025; H -1.789 -0.871 0.739; C -0.634 -0.197 2.421; H 0.404 -0.155 2.758; H -1.030 0.821 2.442; H -1.198 -0.789 3.143"}}, {"species": "CH3", "spin_in_ωB97M-V": "doublet", "in_PBE0-D3(BJ)": {"bond_lengths_Å": {"C–H": [1.08]}, "atoms_Å": "C 0.000 0.000 0.000; H 0.208 0.568 0.894; H -0.318 -1.029 0.076; H 0.110 0.460 -0.970"}}, {"species": "CH3CHCHCH3", "spin_in_ωB97M-V": "singlet", "in_PBE0-D3(BJ)": {"bond_lengths_Å": {"C–H": [1.09], "C–C": [1.33, 1.49]}, "atoms_Å": "C 0.000 0.000 0.000; H -0.681 -0.854 0.053; H 0.602 -0.101 -0.905; H 0.668 -0.080 0.863; C -0.747 1.289 0.013; H -1.377 1.477 0.881; C -0.701 2.208 -0.943; H -0.071 2.020 -1.812; C -1.448 3.497 -0.931; H -2.115 3.577 -1.793; H -2.049 3.598 -0.026; H -0.766 4.351 -0.983"}}, {"species": "H2", "spin_in_ωB97M-V": "singlet", "in_PBE0-D3(BJ)": {"bond_lengths_Å": {"H–H": [0.74]}, "atoms_Å": "H 0.000 0.000 0.000; H -0.017 0.678 -0.309"}}], "relaxed_again_in_plane_waves": {"method": "From the same search, relaxed in rev-vdW-DF2 with the spin held, and with vibrations by finite differences. Its entropy is harmonic, at 1 bar, with softer modes raised to 50 cm⁻¹.", "species": [{"species": "CH3CH2CH2CH3", "in_rev-vdW-DF2": {"spin": "singlet", "entropy_at_298_K_J_per_mol_K": 302, "wavenumbers_cm⁻¹_(imaginary_as_negative)": "118 218 254 256 418 718 788 825 933 953 1000 1048 1137 1170 1248 1280 1290 1344 1364 1366 1433 1440 1449 1450 1455 1462 2910 2920 2931 2937 2938 2955 2997 3000 3008 3008"}}]}, "notes_on_the_results": {"doubts": ["The total lacks CH3CH2CH2CH3 → CH3CHCHCH3 + H2, which has no rate but may be faster."]}, "run_times": ["search over shapes, conformers and spins, with the learned potential OrbMol-v2, 6 runs (2 to 14 atoms): 13 to 23 s each on 4 vCPUs (AMD EPYC, Intel Xeon).", "rev-vdW-DF2 relaxations and vibrations in plane waves, in our DFT code (14 atoms): 652 s on 8 vCPUs (AMD EPYC).", "single points in four functionals in plane waves, in our DFT code, 7 runs (2 to 14 atoms): 44 to 117 s each on 8 vCPUs (AMD EPYC).", "PBE0-D3(BJ) relaxations and vibrations, in our DFT code, 6 runs (2 to 14 atoms): 4 to 58 s each on 4 vCPUs (AMD EPYC).", "single points in four functionals, with PBE0's charges and bond orders, in our DFT code, 6 runs (2 to 14 atoms): 6 to 61 s each on 4 vCPUs (AMD EPYC).", "survey of the ways to fall apart, with the learned potential OrbMol-v2 (14 atoms): 33 s on 4 vCPUs (AMD EPYC).", "CCSD(T) in a triple-zeta basis, and MP2 in a quadruple-zeta one, in our DFT code (14 atoms): 16 s on 16 vCPUs (AMD EPYC).", "CCSD(T) in a triple-zeta basis, and MP2 in a quadruple-zeta one, in our DFT code, 3 runs (2 to 7 atoms): 3 to 9 s each on 4 vCPUs (AMD EPYC).", "CCSD(T) in a triple-zeta basis, and MP2 in a quadruple-zeta one, in our DFT code, 2 runs (10 to 12 atoms): 30 to 33 s each on 8 vCPUs (AMD EPYC).", "search for a saddle point, with the learned potential OrbMol-v2, 2 runs (14 atoms): 227 to 247 s each on 4 vCPUs (AMD EPYC)."]}